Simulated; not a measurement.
{"formula": "AgSb2Te4", "space_group": "R-3m", "property": "relaxed structure and formation energy", "method": {"name": "r²SCAN+rVV10", "program": "dft", "known_error": "On layered crystals in our tests, it missed measured formation enthalpies by 0.08 eV per atom and volumes by 1.9% on average. Its competing phases and elements may have used any of our builds. Put on one zero, their energies agreed within 0.13 meV per atom in nine of ten, but about one magnetic run in fifty ended in another state."}, "notes": ["A learned potential took the relaxation's first steps, and DFT finished it. No distortion of lower symmetry was looked for, except any that an order of spins or orbitals brings, so the crystal may be unstable against one.", "The values with spin–orbit coupling rest on a further run, with no atom moved. All the others leave it out.", "The hull is built from a list of measured and predicted phases of these elements, in the same method. Most of those were relaxed by a learned potential and then loosely by DFT, which in a few left the potential's cell as it was.", "In our tests the cohesive energies of 22 transition metals missed by 0.4 eV per atom on average, and a compound carries its elements' errors in proportion.", "The states at the Fermi level are averaged over about 0.1 eV.", "A label such as Te1 counts that element's sites, in the structure's order.", "The formation energy is relative to fcc Ag, rhombohedral Sb and trigonal Te.", "Our list of phases has no other structure of this formula, so none was compared."], "values": {"formation_energy_eV_per_atom": -0.113, "energy_above_hull_meV_per_atom": 0, "cohesive_energy_eV_per_atom": 2.8, "band_gap_eV": 0.0, "states_at_fermi_level_per_eV_per_atom": 0.41, "unenhanced_sommerfeld_coefficient_mJ_per_K2_per_mol_of_atoms": 0.96, "density_g_per_cm3": 6.84, "volume_Å3_per_atom": 29.88, "magnetic_order": "none", "formation_energy_with_spin_orbit_eV_per_atom": -0.106, "band_gap_with_spin_orbit_eV": 0.0, "states_at_fermi_level_with_spin_orbit_per_eV_per_atom": 0.43, "dimensions_of_bonding": 2, "is_polar": false, "nearest_neighbours_Å": {"Ag–Te": 2.94, "Sb–Te": 3.0}, "neighbours": {"Ag": "6 Te at 2.94 Å [AgTe₆ octahedron]", "Sb": "6 Te (3 at 3.00 and 3 at 3.10 Å) [SbTe₆ octahedron, angles 86 to 92°]", "Te1": "3 Sb at 3.00 Å", "Te2": "3 Ag at 2.94 Å and 3 Sb at 3.10 Å"}, "lowest_mixture_of_other_formulas": [{"formula": "AgSb6Te10", "space_group": "R-3m", "share_of_atoms": 0.809, "formation_energy_eV_per_atom": -0.124, "structure_is_by_analogy": true}, {"formula": "Ag2Te", "space_group": "P2_1/c", "share_of_atoms": 0.143, "formation_energy_eV_per_atom": -0.081, "structure_is_from": "the Materials Project"}, {"formula": "Te", "share_of_atoms": 0.048}], "energy_above_that_mixture_meV_per_atom": -1}, "structure": {"cell": {"a": 4.224, "c": 40.619}, "sites": [["Ag", "3a", 0, 0, 0], ["Sb", "6c", 0, 0, 0.4209], ["Te", "6c", 0, 0, 0.1303], ["Te", "6c", 0, 0, 0.2931]], "relaxed_in": "r²SCAN+rVV10", "before_relaxation": {"source": "a calculated one from the Alexandria database", "space_group": "R-3m", "cell": {"a": 4.293, "c": 40.314}, "sites": [["Ag", "3a", 0, 0, 0], ["Sb", "6c", 0, 0, 0.4217], ["Te", "6c", 0, 0, 0.1317], ["Te", "6c", 0, 0, 0.2929]]}}, "notes_on_the_results": {"notes": ["Through its 6 Te, Ag shares edges with 6 Ag and 6 Sb, and corners with 6 Sb. Through its 6 Te, Sb shares edges with 3 Ag and 6 Sb, and corners with 3 Ag.", "The strongest bonds, judged by their lengths, form layers, and the shortest contact between those is Te–Te at 3.83 Å.", "The relaxed crystal is itself among the listed phases, one from Alexandria.", "No lower state came from starting with parallel spins."]}, "run_times": {"relaxation_and_ground_state": ["The learned potential PET-MAD, first guess at the structure, which DFT may not use (7 atoms): 12 s on 4 vCPUs (Intel Xeon).", "r²SCAN+rVV10 single point, 4 runs (7 atoms): from 6 s (169 k-points, light settings) to 10 s (169 k-points, spin-polarised, light settings) on 4 vCPUs, summing to 33 s.", "r²SCAN+rVV10 relaxation, 2 runs (7 atoms): 20 s (196 k-points, 8 steps) and 82 s (432 k-points, 6 steps) on 4 vCPUs.", "r²SCAN+rVV10 single point with band energies (7 atoms, 256 k-points, bands at 111 k-points): 18 s on 4 vCPUs (Intel Xeon 6975P-C).", "r²SCAN+rVV10 single point with density of states (7 atoms, 98 k-points, 784-point k-mesh for the density of states): 11 s on 4 vCPUs (Intel Xeon 6975P-C).", "r²SCAN+rVV10+SOC single point with density of states (7 atoms, 98 k-points, 784-point k-mesh for the density of states): 39 s on 4 vCPUs (Intel Xeon 6975P-C).", "Together these used 14 vCPU-minutes."]}}